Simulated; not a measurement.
{"formula": "SrBi2Nb2O9", "space_group": "Cmc2_1", "property": "a calculation that gave no result", "of": "the paramagnet's gap, local moments and mass enhancement, from its d electrons' repulsion", "method": {"name": "DFT+DMFT, starting from the crystal as relaxed in r²SCAN", "program": "Quantum ESPRESSO 7.5", "settings": {"double_counting": "following", "bands": "pbesol", "kelvin": 600, "anion_u": true}, "in_general": "Dynamical mean-field theory solves open d shells' density–density repulsion by quantum Monte Carlo, without magnetic order, spin–orbit coupling or correlations between atoms. It starts from DFT, with a fixed U lowering anions' p levels. U is from linear response (±0.5 eV), and J 70% of the atom's. Gaps are mostly within 1 eV of measurement (Fe₂O₃'s is nearly doubled), γ within about threefold. Some Mott insulators stay metallic. This calculation starts from PBEsol's bands. In our tests its gaps on r²SCAN's and PBEsol's bands differed by up to about 0.8 eV, either way. On r²SCAN's its γ was lower in 9 of 10 metals, typically by 15%, and so further below measurement in 8. On r²SCAN's bands over a third of the high-spin oxides of Mn, Fe and Co didn't settle, and so got no values. On PBEsol's, the fluoride MnF₂'s gap is 2 to 4 eV too narrow. Quantum ESPRESSO gives the bands and U. TRIQS gives the orbitals and lattice sums, and w2dynamics the Monte Carlo, which TRIQS repeats. Our own scripts run the loop, fit the self-energy, and derive gaps, masses and γ."}, "notes": ["Its times may leave out other runs that it had begun."], "structure": {"cell": {"a": 24.981, "b": 5.573, "c": 5.591}, "sites": [["Sr", "4a", 0, 0.25, 0], ["Bi", "8b", 0.1998, 0.2188, 0.078], ["Nb", "8b", 0.0835, 0.2504, 0.4966], ["O", "4a", 0, 0.297, 0.4636], ["O", "8b", 0.0675, 0.0188, 0.7378], ["O", "8b", 0.0847, 0.4754, 0.1987], ["O", "8b", 0.1567, 0.1833, 0.4613], ["O", "8b", 0.2501, 0.479, 0.2829]], "relaxed_in": "r²SCAN", "starting_structure": "a calculated one from the Materials Project"}, "notes_on_the_results": {"notes": ["In PBEsol without spin, the d shell of Nb has under 0.25 states in the nearest 1.5 eV of the filled bands or of the empty ones. That is this method's cut-off, so it finds no open shell to correlate."]}, "run_times": {"this_calculation": ["Quantum ESPRESSO, PBEsol ground state with its orbital projections (28 atoms): 1.9 min on 16 vCPUs (AMD EPYC)."]}}